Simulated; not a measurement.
{"formula": "SnIrS", "space_group": "P2_1/c", "property": "relaxed structure and formation energy", "method": {"name": "r²SCAN", "program": "our DFT code", "known_error": "On compounds other than oxides and halides in our tests, it missed measured formation enthalpies by 0.06 eV per atom and volumes by 1.6% on average. Its competing phases and elements may have used one too. Put on one zero, their energies agreed within 0.13 meV per atom in nine of ten, but about one magnetic run in fifty ended in another state."}, "notes": ["The values with spin–orbit coupling rest on a further run, with no atom moved. All the others leave it out. In our tests on six compounds, our DFT code and VASP differed by 0.01 eV per atom on average in the coupling's effect on the formation energy.", "The hull is built from a list of measured and predicted phases of these elements, in the same method. Most of those were relaxed by a learned potential and then loosely by DFT, which in a few left the potential's cell as it was.", "In our tests the cohesive energies of 22 transition metals missed by 0.4 eV per atom on average, and a compound carries its elements' errors in proportion."], "caution": "Some of these results are doubtful; see the notes after them.", "values": {"formation_energy_eV_per_atom": -0.405, "energy_above_hull_meV_per_atom": 110, "cohesive_energy_eV_per_atom": 4.85, "band_gap_eV": 0.35, "gap_is_direct": false, "least_direct_gap_eV": 0.92, "density_g_per_cm3": 9.98, "volume_Å3_per_atom": 19.01, "magnetic_order": "none", "formation_energy_with_spin_orbit_eV_per_atom": -0.393, "band_gap_with_spin_orbit_eV": 0.31, "least_direct_gap_with_spin_orbit_eV": 0.78, "dimensions_of_bonding": 3, "is_polar": false, "nearest_neighbours_Å": {"Ir–S": 2.43, "Sn–Ir": 2.56}, "neighbours": {"Sn": "3 Ir (2 at 2.56 and 1 at 2.64 Å) and 3 S (1 at 2.59, 1 at 3.25 and 1 at 3.28 Å) [1 more S at 3.52 Å]", "Ir": "3 S (1 at 2.43, 1 at 2.49 and 1 at 2.51 Å) and 3 Sn (2 at 2.56 and 1 at 2.64 Å)", "S": "3 Ir (1 at 2.43, 1 at 2.49 and 1 at 2.51 Å) and 3 Sn (1 at 2.59, 1 at 3.25 and 1 at 3.28 Å)"}, "shortest_distances_of_other_pairs_Å": {"Ir–Ir": 3.23, "Sn–Sn": 3.52}, "lowest_mixture_of_other_formulas": [{"formula": "Sn3Ir2S3", "space_group": "R-3", "share_of_atoms": 0.889, "formation_energy_eV_per_atom": -0.557, "structure_is_from": "Alexandria"}, {"formula": "Ir", "share_of_atoms": 0.111}], "energy_above_that_mixture_meV_per_atom": 90}, "structure": {"cell": {"a": 6.211, "b": 6.248, "c": 6.449, "beta": 114.25}, "sites": [["Sn", "4e", 0.1676, 0.1368, 0.3192], ["Ir", "4e", 0.2527, 0.5135, 0.2148], ["S", "4e", 0.3457, 0.6226, 0.6179]], "relaxed_in": "r²SCAN", "before_relaxation": {"source": "a guess, made by putting other elements into a known structure and scaling its cell", "space_group": "P2_1/c", "cell": {"a": 6.271, "b": 6.221, "c": 6.401, "beta": 115.62}, "sites": [["Sn", "4e", 0.152, 0.1521, 0.3317], ["Ir", "4e", 0.2348, 0.5036, 0.2116], ["S", "4e", 0.3447, 0.6276, 0.6239]]}}, "repeats": [{"of": "relaxation and ground state", "report": ["VASP relaxed SnIrS again in r²SCAN, from our DFT code's structure but with its own starting spins, with VASP's own PAW files and energies of the elements. Our DFT code's values are in brackets.", "It has space group P2_1/c, with a = 6.211 Å (6.211 Å), b = 6.249 Å (6.248 Å), c = 6.452 Å (6.449 Å), β = 114.22° (114.25°), and no atom shifted by more than 0.003 Å within the cell.", "Formation energy: −0.406 eV per atom (−0.405).", "Volume: 19.03 Å³ per atom (19.01).", "Gap: 0.35 eV (0.35)."], "run_times": {"this_calculation": ["The learned potential PET-OMat, finite-difference Hessian to precondition DFT's relaxation (12 atoms): 10 s on 4 vCPUs (AMD EPYC)."]}}], "notes_on_the_results": {"notes": ["DFT reaches this structure both by itself and after a learned potential has taken the relaxation's first steps. No distortion of lower symmetry was looked for, except any that an order of spins or orbitals brings, so the crystal may be unstable against one.", "With a gap as narrow as this crystal's, r²SCAN can put the wrong valley lowest, as it does in Ge.", "The formation energy is relative to grey Sn, fcc Ir and orthorhombic S₈.", "The crystal lies 110 meV per atom above another structure of this formula, one from our own calculations in space group P2_1/c too but with its atoms arranged differently. That structure has a formation energy of −0.515 eV per atom and 18.9 Å³ per atom, and is listed with 12 atoms in its primitive cell. On its own mesh of k-points, that structure's gap is 0.7 eV in r²SCAN (a full calculation, which looks between those k-points, may find it up to 1 eV narrower, or closed).", "No moments survive from a start with parallel spins.", "The band gap is indirect, from the zone-boundary point k = (0.5, 0, 0) to a point near k = (0.09, 0.43, 0.39). The least direct gap lies at the zone-boundary point k = (0, 0.5, 0.5). Here k is in the reciprocal axes of the conventional cell.", "In r²SCAN, a gap as narrow as this crystal's is often half the real one, or less."]}, "run_times": {"relaxation_and_ground_state": ["The learned potential PET-MAD, first guess at the structure, which DFT may not use (12 atoms): 15 s on 4 vCPUs (Intel Xeon).", "Our DFT code, r²SCAN single point, 6 runs (12 atoms): from 10 s (48 k-points) to 18 s (192 k-points) on 4 vCPUs (AMD EPYC), summing to 85 s.", "Our DFT code, r²SCAN relaxation (12 atoms, 96 k-points, 8 steps): 9 s on 16 vCPUs (AMD EPYC).", "Our DFT code, r²SCAN relaxation (12 atoms, 48 k-points, 6 steps): 14 s on 4 vCPUs (AMD EPYC).", "Our DFT code, r²SCAN single point with band energies, 3 runs (12 atoms, 5×5×5 k-mesh): from 8 s (bands at 48 k-points) to 9 s (bands at 181 k-points) on 16 vCPUs (AMD EPYC), summing to 25 s.", "Our DFT code, r²SCAN single point with band energies (12 atoms, 5×5×5 k-mesh, bands at 6 k-points): 14 s on 4 vCPUs (AMD EPYC).", "Our DFT code, r²SCAN+SOC single point with band energies (12 atoms, 48 k-points, bands at 14 k-points): 13 s on 16 vCPUs (AMD EPYC).", "Together these used 21 vCPU-minutes."]}}